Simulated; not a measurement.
{"material": "amorphous SiO₂/largely crystalline HfO₂ with an oxide layer of 75% Na and 25% Ga", "family": "dipole layers between amorphous silica and largely crystalline hafnia", "design": {"dopant": "Ga", "codopant": "Na", "share": 75}, "added_cations_1e14_per_cm2": {"Ga": 1.81, "Na": 5.44}, "method": "Learned potentials made this structure. NEP89 quenched the two films, and PET-MAD relaxed them, and then, with every mass set to 25 u, melted the middle of the stack at 5000 K, held it at 3200 K for 4.5 ps, cooled it to 1400 K in 9 ps and then to 100 K, and relaxed it. r²SCAN at 500 eV (PAW, Γ point, dipole correction) then relaxed it for up to 12 steps, towards 0.12 eV/Å. Atoms tagged 0 stayed where the potentials put them, and those tagged 2 moved as one body. The undoped stacks' and crystalline oxides' values were calculated beforehand in the DFT code, with the same PAW files. A threshold shift is the vacuum step of a blank, which is the same stack with a layer of HfO₂, less this stack's.", "check_against_measurements": "This method missed its check: for six elements, differences between mean shifts were 0.32 V off, where 0.25 was allowed and predicting no change gives 0.44. That supports a large change's direction, and not its size. The other quantities are unchecked. No measured shift was compared for Ga. No measured shift was compared for Na.", "limits": "There is no silicon channel, gate metal or fixed charge, and the layer was put at the interface by hand. The potentials have no explicit long-range electrostatics. PET-MAD's energies favour large dipoles more than r²SCAN's do, so it probably exaggerates differences between layers. The slab's free faces can set its gap. The melt's height is fixed by an assumed volume for each oxide, which the added thickness mostly repeats.", "note": "This is one small glass. Its step scatters from glass to glass by 0.6 to 1.2 V, depending on the layer, so only the mean of many is a prediction. A state's shares are as the DFT code divides it among the atoms, and another division would give other shares.", "zero_of_the_shifts": "The blank only adds HfO₂ to HfO₂, which should shift nothing, yet its vacuum step lies 0.26 ± 0.05 V from that of the stack with no layer, for an unknown cause. So the zero of these shifts is unsure by about that much, and those from the blank were mostly more negative than the measured ones.", "threshold_shift_of_all_cells_V": {"mean": -1.174, "standard_error": 0.081, "cells": 125, "mean_from_the_stack_with_no_layer": -0.91}, "r2SCAN": {"vacuum_step_hafnia_less_silica_eV": -0.33, "slab_gap_eV": 4.108, "highest_filled_state_shares": {"Si": 0.04, "O": 0.95, "Hf": 0.0, "Na": 0.01, "Ga": 0.01}, "lowest_empty_state_shares": {"Si": 0.06, "O": 0.5, "Hf": 0.39, "Na": 0.03, "Ga": 0.02}, "threshold_shift_V": -1.364, "largest_force_left_eV_per_angstrom": 0.05, "dopants": {"Ga": {"effective_coordination_number": 3.8, "oxygen_bond_angstrom": 1.838, "share_of_its_oxygens_on_Si": 0.71, "share_of_its_oxygens_on_Hf": 0.29}, "Na": {"effective_coordination_number": 4.17, "oxygen_bond_angstrom": 2.38, "share_of_its_oxygens_on_Si": 0.82, "share_of_its_oxygens_on_Hf": 0.41}}, "Si_O_Si_bridges": 38, "oxygens_on_one_Si": 20, "O_O_bonds": 0}, "structure_from_the_learned_potentials": {"cell_angstrom": [10.5, 10.5, 28.0], "elements": "Si O O O O O Si O O O O O Si Si O Si O O O Si O O O Si O Si Si Si O O Si Si O Si Si Si O O O Si Si O Si O O Si O O O O O Si O Si O O O O Si O Si O Si O O O O O O O O O O O O O O O Hf Hf O O O O O Hf Hf Hf Hf O O O O O O O Hf O Hf Hf O Hf O Hf Hf O O O O O Hf O O O O O O Hf O O O Hf O O Hf Hf O Hf O O Hf O Hf Hf O Hf O O O O O O Hf Hf Na O Na O O Na Na O Ga Na O O Ga Na", "tags": "11011111001111111000010010000111011000100000100000101010101000101110011111122212122121211121221121222221222111211212211212111112221221221112221111111111111111", "positions_angstrom": [[10.24, 2.849, 11.25], [7.522, 6.938, 13.125], [5.498, 1.942, 7.628], [5.57, 6.65, 11.327], [0.546, 0.808, 15.143], [3.579, 7.616, 9.954], [2.479, 6.657, 9.306], [2.717, 3.689, 15.581], [8.62, 5.064, 6.528], [3.021, 6.167, 7.834], [3.231, 0.923, 12.198], [9.364, 2.007, 12.215], [5.05, 7.978, 10.558], [10.29, 10.041, 15.774], [5.561, 5.031, 13.537], [8.634, 3.999, 15.661], [7.384, 4.871, 11.544], [2.45, 4.68, 5.625], [6.457, 4.384, 7.857], [3.416, 8.642, 6.089], [3.221, 0.674, 7.268], [8.224, 5.808, 9.057], [1.993, 8.897, 6.885], [6.089, 3.212, 6.806], [9.945, 3.279, 15.053], [8.752, 9.887, 7.15], [2.376, 6.126, 6.319], [6.188, 8.374, 7.64], [5.011, 3.895, 5.802], [3.77, 1.648, 9.718], [2.43, 4.455, 11.613], [4.204, 1.907, 11.346], [9.232, 0.253, 5.851], [8.594, 5.379, 10.565], [8.946, 7.6, 12.471], [0.744, 7.982, 7.412], [3.233, 3.182, 7.621], [9.786, 8.64, 7.323], [1.11, 7.492, 8.937], [7.53, 5.58, 7.644], [8.826, 3.444, 6.429], [0.48, 1.343, 7.468], [0.002, 1.269, 5.908], [3.533, 9.895, 5.059], [2.212, 5.292, 10.156], [3.462, 3.5, 6.021], [7.404, 2.807, 5.958], [4.726, 8.61, 7.022], [8.807, 0.345, 8.469], [3.287, 2.171, 5.114], [4.913, 1.728, 15.219], [3.953, 1.818, 8.17], [9.617, 4.154, 10.48], [2.821, 0.724, 5.662], [3.733, 3.501, 11.557], [9.991, 2.781, 5.502], [5.749, 1.73, 11.588], [9.069, 2.975, 7.971], [6.435, 5.868, 12.474], [6.768, 6.92, 7.222], [9.789, 1.638, 8.528], [0.836, 6.633, 6.481], [4.977, 0.154, 15.638], [7.237, 9.408, 6.976], [5.017, 9.196, 11.578], [0.068, 1.911, 9.89], [9.269, 9.04, 15.001], [3.229, 7.18, 5.408], [1.272, 0.677, 5.148], [1.186, 3.412, 11.72], [8.675, 9.13, 12.22], [6.032, 8.428, 9.272], [1.366, 6.89, 17.881], [9.34, 5.554, 19.249], [0.896, 4.294, 17.367], [10.023, 5.491, 22.892], [1.966, 5.497, 22.931], [7.534, 3.749, 21.123], [5.142, 3.68, 15.068], [0.818, 0.241, 22.512], [10.26, 7.181, 13.425], [10.06, 3.74, 20.935], [1.967, 8.99, 22.932], [7.174, 3.546, 15.087], [4.767, 5.503, 22.873], [10.194, 0.365, 18.853], [3.398, 8.996, 21.397], [9.966, 3.662, 18.696], [2.633, 5.356, 17.004], [3.629, 8.952, 19.235], [4.769, 2.002, 22.875], [1.573, 6.447, 15.279], [10.06, 7.243, 20.935], [4.808, 7.248, 20.915], [0.662, 1.85, 17.877], [9.006, 1.961, 19.365], [8.651, 5.498, 21.419], [3.79, 7.187, 17.203], [8.65, 1.999, 21.419], [0.818, 7.243, 22.514], [7.536, 7.25, 21.124], [6.058, 0.251, 22.507], [4.767, 9.0, 22.871], [2.476, 8.688, 17.56], [0.819, 3.742, 22.514], [2.28, 0.243, 21.113], [4.807, 3.746, 20.919], [6.466, 10.23, 16.181], [2.493, 5.565, 12.733], [3.302, 5.07, 18.956], [6.06, 3.75, 22.506], [8.609, 3.7, 17.273], [6.168, 9.326, 18.885], [7.207, 5.5, 22.936], [3.599, 2.014, 19.324], [2.282, 3.746, 21.117], [10.023, 8.999, 22.891], [7.585, 9.116, 17.467], [8.892, 5.603, 15.494], [1.969, 1.992, 22.931], [0.985, 8.976, 16.147], [6.06, 7.25, 22.504], [9.161, 7.608, 17.252], [9.257, 6.715, 11.141], [5.217, 7.362, 18.681], [10.157, 7.14, 15.505], [5.953, 2.051, 18.366], [3.399, 1.995, 21.4], [7.21, 2.002, 22.941], [7.532, 0.252, 21.125], [4.97, 3.804, 18.804], [7.207, 9.002, 22.937], [3.398, 5.498, 21.399], [4.856, 0.502, 18.789], [2.279, 7.246, 21.112], [8.65, 9.001, 21.418], [8.873, 9.093, 19.286], [5.983, 5.523, 19.072], [6.533, 7.494, 17.196], [4.806, 0.249, 20.918], [10.027, 1.992, 22.888], [10.058, 0.239, 20.932], [10.25, 7.442, 18.893], [1.041, 2.65, 15.988], [1.362, 3.644, 8.852], [0.963, 9.248, 18.849], [7.1, 10.455, 11.052], [9.333, 10.454, 17.063], [4.771, 4.483, 16.813], [6.991, 9.104, 14.02], [7.355, 2.786, 12.696], [3.933, 10.354, 16.947], [1.783, 7.032, 13.485], [10.473, 0.03, 12.762], [2.228, 8.673, 12.95], [4.649, 9.712, 14.379], [3.688, 9.756, 12.794], [7.68, 5.716, 17.595]]}, "structure_after_r2SCAN": {"cell_angstrom": [10.5, 10.5, 28.0], "elements": "Si O O O O O Si O O O O O Si Si O Si O O O Si O O O Si O Si Si Si O O Si Si O Si Si Si O O O Si Si O Si O O Si O O O O O Si O Si O O O O Si O Si O Si O O O O O O O O O O O O O O O Hf Hf O O O O O Hf Hf Hf Hf O O O O O O O Hf O Hf Hf O Hf O Hf Hf O O O O O Hf O O O O O O Hf O O O Hf O O Hf Hf O Hf O O Hf O Hf Hf O Hf O O O O O O Hf Hf Na O Na O O Na Na O Ga Na O O Ga Na", "tags": "11011111001111111000010010000111011000100000100000101010101000101110011111122212122121211121221121222221222111211212211212111112221221221112221111111111111111", "positions_angstrom": [[10.245, 2.938, 11.261], [7.606, 7.225, 13.033], [5.498, 1.942, 7.628], [5.66, 6.866, 11.211], [0.878, 1.794, 15.068], [3.605, 7.749, 9.893], [2.515, 6.748, 9.285], [3.033, 4.516, 15.526], [8.62, 5.064, 6.528], [3.021, 6.167, 7.834], [3.289, 1.211, 12.208], [9.399, 2.167, 12.306], [5.058, 8.178, 10.507], [10.601, 10.996, 15.591], [5.492, 5.53, 13.462], [8.834, 4.979, 15.575], [7.426, 5.064, 11.59], [2.45, 4.68, 5.625], [6.457, 4.384, 7.857], [3.416, 8.642, 6.089], [3.221, 0.674, 7.268], [8.218, 5.856, 9.058], [1.993, 8.897, 6.885], [6.089, 3.212, 6.806], [10.155, 4.278, 14.947], [8.752, 9.887, 7.15], [2.376, 6.126, 6.319], [6.188, 8.374, 7.64], [5.011, 3.895, 5.802], [3.768, 1.755, 9.726], [2.429, 4.599, 11.606], [4.266, 2.139, 11.319], [9.232, 0.253, 5.851], [8.637, 5.481, 10.569], [9.013, 7.841, 12.326], [0.744, 7.982, 7.412], [3.233, 3.182, 7.621], [9.786, 8.64, 7.323], [1.123, 7.543, 8.938], [7.53, 5.58, 7.644], [8.826, 3.444, 6.429], [0.48, 1.343, 7.468], [0.002, 1.269, 5.908], [3.533, 9.895, 5.059], [2.232, 5.423, 10.163], [3.462, 3.5, 6.021], [7.404, 2.807, 5.958], [4.726, 8.61, 7.022], [8.807, 0.345, 8.469], [3.287, 2.171, 5.114], [5.165, 2.458, 14.921], [3.953, 1.818, 8.17], [9.618, 4.224, 10.474], [2.821, 0.724, 5.662], [3.785, 3.73, 11.503], [9.991, 2.781, 5.502], [5.821, 1.955, 11.484], [9.069, 2.975, 7.971], [6.508, 6.173, 12.403], [6.768, 6.92, 7.222], [9.789, 1.638, 8.528], [0.836, 6.633, 6.481], [5.205, 0.909, 15.436], [7.237, 9.408, 6.976], [5.05, 9.415, 11.507], [0.004, 1.924, 9.924], [9.702, 9.977, 14.678], [3.229, 7.18, 5.408], [1.272, 0.677, 5.148], [1.244, 3.479, 11.599], [8.669, 9.33, 11.945], [6.054, 8.58, 9.24], [1.59, 7.885, 17.761], [9.588, 6.593, 19.119], [1.182, 5.255, 17.305], [10.266, 6.545, 22.769], [2.208, 6.55, 22.809], [7.776, 4.802, 21.001], [5.282, 4.42, 15.108], [1.06, 1.295, 22.389], [10.36, 7.703, 13.306], [10.303, 4.794, 20.812], [2.21, 10.044, 22.809], [7.364, 4.484, 15.065], [5.01, 6.556, 22.75], [10.387, 1.369, 18.705], [3.641, 10.049, 21.274], [10.214, 4.678, 18.596], [2.894, 6.322, 16.961], [3.867, 9.997, 19.115], [5.012, 3.056, 22.752], [1.769, 7.198, 15.205], [10.302, 8.296, 20.813], [5.051, 8.301, 20.792], [0.874, 2.825, 17.749], [9.24, 2.981, 19.244], [8.894, 6.552, 21.297], [4.026, 8.176, 17.104], [8.893, 3.052, 21.296], [1.061, 8.297, 22.391], [7.779, 8.304, 21.001], [6.301, 1.304, 22.384], [5.01, 10.054, 22.748], [2.717, 9.68, 17.454], [1.062, 4.796, 22.391], [2.522, 1.296, 20.991], [5.05, 4.8, 20.796], [6.736, 11.062, 15.905], [2.329, 5.685, 12.755], [3.584, 6.158, 18.922], [6.303, 4.803, 22.384], [8.861, 4.696, 17.19], [6.396, 10.376, 18.726], [7.45, 6.554, 22.813], [3.846, 3.062, 19.192], [2.525, 4.8, 20.994], [10.266, 10.052, 22.768], [7.812, 10.107, 17.333], [9.083, 6.593, 15.452], [2.212, 3.046, 22.808], [1.283, 9.918, 15.995], [6.303, 8.304, 22.381], [9.423, 8.649, 17.083], [9.368, 6.798, 11.122], [5.451, 8.358, 18.578], [10.424, 8.083, 15.385], [6.16, 3.06, 18.155], [3.642, 3.049, 21.277], [7.453, 3.056, 22.819], [7.775, 1.306, 21.002], [5.246, 4.829, 18.715], [7.45, 10.055, 22.814], [3.641, 6.551, 21.276], [5.063, 1.523, 18.655], [2.522, 8.299, 20.989], [8.893, 10.055, 21.295], [9.092, 10.12, 19.147], [6.261, 6.546, 18.971], [6.778, 8.478, 17.102], [5.049, 1.302, 20.795], [10.27, 3.046, 22.765], [10.301, 1.292, 20.81], [10.476, 8.47, 18.762], [1.267, 3.621, 15.873], [1.494, 3.594, 9.018], [1.185, 10.275, 18.709], [7.088, 10.658, 10.882], [9.591, 11.379, 16.856], [4.951, 5.457, 16.772], [7.136, 9.538, 13.927], [7.357, 2.941, 12.848], [4.202, 11.279, 16.791], [1.862, 7.321, 13.339], [10.495, 0.097, 12.524], [2.408, 8.921, 12.788], [4.82, 10.315, 14.309], [3.81, 10.069, 12.772], [7.935, 6.723, 17.494]]}, "run_times": ["melt and quench of 2 cells with the learned potential PET-MAD, 64 runs (158 atoms): 2,685 to 6,241 s each on 4 vCPUs (AMD EPYC, Intel Xeon).", "r²SCAN relaxation, 125 runs (158 atoms): 138 to 780 s each on 16 vCPUs (AMD EPYC, Intel Xeon).", "HSE06 single point, 4 runs (158 atoms): 514 to 1,085 s each on 16 vCPUs (AMD EPYC, Intel Xeon)."]}